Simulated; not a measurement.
{"formula": "C2H5CuO4P", "space_group": "P2_1/c", "property": "Bader charges", "method": {"name": "r²SCAN+rVV10, with Bader's analysis of the density", "program": "our DFT code", "known_error": "In our tests on over 100 crystals, our DFT code's and VASP's mean charges of an element differed by 0.01 e in the median, and by about 0.3 e at most, in perchlorates, where our DFT code's match a calculation with all the electrons."}, "notes": ["Sites are numbered by element in the order of the structure's list, and are given only where an element's atoms differ by 0.05 e or more.", "A Bader charge is not an oxidation state: in a salt it's usually smaller, and in an alloy it also counts how the atoms share the space.", "Our own script averages the atoms' charges, and gives any maximum of the density on a bond between two like atoms of a non-metal or metalloid to those atoms.", "The remaining notes are on the crystal's structure and ground state.", "r²SCAN binds monovalent Cu in oxides too weakly against divalent Cu and the metal, by about 0.1 eV for each Cu atom in our test against measurement. So it makes Cu₂O unstable against CuO and Cu, though the real one is stable.", "Without a U, the gap in r²SCAN+rVV10 of a compound with moments on an open d shell can be several times too narrow.", "r²SCAN+rVV10 can choose the wrong magnetic order, or give one to a crystal that really has none."], "caution": "The crystal's structure or ground state is in some doubt; see the notes after the results.", "values": {"mean_charges_e": {"Cu": 1.28, "H": 0.3, "C": -0.41, "P": 3.69, "O": -1.41}, "charges_of_unlike_sites_e": {"H1": 0.63, "H2": 0.65, "H3": 0.07, "H4": 0.08, "H5": 0.09, "C1": -0.76, "C2": -0.07, "O1": -1.49, "O2": -1.48, "O3": -1.48, "O4": -1.21}, "mean_basin_volumes_Å3": {"Cu": 10.1, "H": 5.0, "C": 15.0, "P": 3.4, "O": 15.1}}, "structure": {"cell": {"a": 9.681, "b": 7.545, "c": 7.178, "beta": 95.34}, "sites": [["Cu", "4e", 0.0453, 0.1882, 0.0658], ["H", "4e", 0.1902, 0.562, 0.6501], ["H", "4e", 0.2015, 0.072, 0.3183], ["H", "4e", 0.3537, 0.677, 0.3721], ["H", "4e", 0.4155, 0.1453, 0.6305], ["H", "4e", 0.4588, 0.521, 0.7066], ["C", "4e", 0.3343, 0.5703, 0.271], ["C", "4e", 0.4359, 0.0376, 0.7296], ["P", "4e", 0.1603, 0.5491, 0.1686], ["O", "4e", 0.0651, 0.5064, 0.3223], ["O", "4e", 0.1252, 0.7268, 0.0713], ["O", "4e", 0.1551, 0.1043, 0.5272], ["O", "4e", 0.2118, 0.0626, 0.1819]], "relaxed_in": "r²SCAN+rVV10", "starting_structure": "a measured one from the Crystallography Open Database"}, "ground_state": {"method": "r²SCAN+rVV10", "program": "our DFT code", "energy_above_hull_meV_per_atom": 179, "magnetic_order": "antiferromagnetic", "kind_of_order_is_decided_in_this_method": false}, "notes_on_the_results": {"notes": ["The remaining notes are on the crystal's structure and ground state.", "The magnetic order is undecided, since the lowest states are too close to rank with confidence.", "The gap depends on the order: in r²SCAN+rVV10 and on the same k-points, another state, with a net moment of 0.5 μB per formula unit, has a gap that is 0.05 eV narrower."]}, "run_times": {"this_property": ["Our DFT code, r²SCAN+rVV10 single point with Bader charges (52 atoms, 72 k-points, spin-polarised): 1.8 min on 16 vCPUs (AMD EPYC)."]}}